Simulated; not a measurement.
{"material": "amorphous Si₆₁Bi₃₉ oxide", "nominal_atomic_percent": {"Bi": 13.9, "O": 64.35, "Si": 21.75}, "how_its_cells_were_made": "The learned potential PET-MAD-S 1.6 cooled 6 melts of about 101 atoms (starting temperature 3800 to 4200 K) at 84 to 91 K/ps, with its pressure corrected to DFT's, to 45% of their starting temperature, and then to 300 K in a few ps. VASP, in r²SCAN+rVV10 without spin, then relaxed each glass's atoms and volume at 0 K. Springs kept the hot anions from pairing. So fast a quench leaves more disorder than a real glass has, and the composition may really crystallise or unmix.", "cell": "Number 5 of 6. One cell's values scatter about the glass's.", "atoms_in_the_cell": {"Bi": 14, "O": 65, "Si": 22}, "structure": {"method": "A learned potential's quench, last relaxed in r²SCAN+rVV10 by our DFT code.", "cubic_cell_side_angstrom": 11.53, "positions_angstrom": {"Bi": [[2.42, 0.09, 6.05], [4.15, 4.85, 1.04], [1.65, 3.73, 5.32], [0.69, 11.23, 2.12], [1.17, 4.13, 10.48], [10.37, 3.43, 1.99], [2.0, 7.99, 10.27], [2.2, 8.55, 3.56], [8.36, 6.61, 0.95], [8.04, 0.4, 8.64], [4.55, 8.57, 7.64], [8.56, 10.78, 4.45], [8.03, 8.36, 9.27], [5.07, 3.36, 6.29]], "O": [[4.42, 0.11, 1.9], [7.94, 3.11, 10.44], [4.12, 8.0, 9.96], [0.17, 8.0, 0.71], [10.38, 5.98, 1.68], [9.12, 10.47, 7.44], [8.39, 4.32, 1.84], [10.45, 3.63, 11.41], [11.14, 8.91, 7.07], [6.98, 10.06, 9.25], [7.04, 8.26, 4.82], [1.94, 9.38, 5.85], [3.5, 4.26, 10.56], [4.49, 8.35, 5.54], [6.87, 1.59, 0.76], [1.27, 5.58, 0.5], [7.99, 4.02, 7.05], [0.1, 1.17, 3.57], [2.9, 1.94, 9.53], [1.18, 6.76, 2.84], [2.95, 11.18, 4.01], [1.27, 6.93, 6.69], [0.06, 11.18, 8.27], [5.39, 2.31, 10.3], [5.25, 9.84, 3.49], [6.66, 7.63, 10.83], [3.8, 5.02, 4.48], [1.92, 2.46, 0.35], [9.54, 1.81, 7.64], [8.61, 6.48, 6.07], [10.24, 4.27, 6.34], [4.52, 3.7, 8.23], [0.72, 0.66, 10.51], [11.32, 9.7, 10.43], [7.54, 11.43, 2.74], [6.05, 4.2, 0.44], [5.13, 7.19, 3.39], [6.02, 1.58, 6.87], [6.67, 7.68, 7.47], [0.33, 2.13, 5.94], [9.92, 4.09, 8.96], [5.26, 0.8, 4.44], [4.53, 6.85, 0.69], [3.19, 2.35, 5.77], [3.75, 6.58, 7.54], [9.62, 0.13, 10.06], [6.97, 10.88, 5.83], [4.99, 9.51, 0.34], [10.43, 10.34, 1.32], [0.49, 9.65, 3.4], [2.64, 9.64, 1.51], [4.4, 11.04, 6.59], [1.68, 6.15, 9.21], [3.14, 11.47, 11.23], [9.22, 8.37, 11.47], [6.07, 4.85, 3.15], [6.11, 5.93, 5.52], [2.01, 8.88, 8.35], [9.31, 1.67, 1.76], [8.78, 5.64, 10.72], [8.41, 4.48, 4.38], [7.17, 2.45, 3.19], [11.12, 11.17, 5.73], [9.32, 1.22, 4.83], [1.97, 4.47, 7.24]], "Si": [[9.22, 4.12, 10.42], [10.93, 1.15, 5.04], [9.48, 3.37, 7.56], [10.68, 10.47, 7.13], [3.82, 10.53, 0.85], [7.46, 4.01, 3.15], [4.12, 3.04, 9.61], [5.13, 8.0, 11.24], [8.78, 4.88, 5.89], [7.11, 7.13, 6.02], [1.18, 8.52, 6.97], [11.14, 11.25, 9.83], [0.35, 6.56, 1.49], [5.48, 8.49, 4.32], [5.15, 5.76, 4.18], [5.69, 0.3, 5.96], [6.57, 2.83, 11.29], [7.76, 1.35, 2.1], [4.49, 11.29, 3.47], [2.26, 6.01, 7.64], [10.6, 9.14, 0.28], [2.21, 1.23, 10.85]]}}, "density": {"method": "The volume that VASP's r²SCAN+rVV10 gave after the learned potential's quench.", "known_error": "It was 4% from the measured density (root mean square) in 45 oxide glasses and dense films.", "g_per_cm3": 4.97}, "thermal_conductivity": {"method": "Calculated by the harmonic theory of Allen and Feldman, in r²SCAN+rVV10 without spin, by our plane-wave PAW DFT code. That relaxed the cell's atoms again at its volume, to 0.003 eV/Å, and found its force constants by perturbation theory, at 500 eV and Γ. They were interpolated to 4×4×4 wavevectors, with the long-ranged forces of the Born charges. A mode's diffusivity sums its couplings to the others by the heat flux, and we gave that sum's delta function a Gaussian's standard deviation of 1.3 meV, which is four spacings of the lower half of the modes. The modes have Bose–Einstein statistics, and the structure is frozen at every temperature. Anharmonicity, the long free paths of sound waves, any electrons' heat and a film's interfaces are left out.", "known_error": "It usually reads low, and it failed its check on films. For about 55 bulk oxide glasses at room temperature, it gave a median 0.8 of the measured value, and 0.65 to 1.1 for eight in ten. About a quarter of those were measured as diffusivities, which we multiplied by our own heat capacities. For 19 oxide and nitride films the median was 0.8 too, but that range was 0.5 to 1.6, and it predicted the changes between one laboratory's films no better than assuming none. In–Zn and In–Ga–Zn oxides read 0.45 to 0.75, and no oxide of Hf or Zr could be checked. Other temperatures are nearly unchecked, and the cold values can be much lower still, as Si₃N₄'s was at 100 K.", "at_300_k_w_per_m_k": 0.455, "along_x_y_and_z_at_300_k_w_per_m_k": [0.412, 0.475, 0.479], "by_temperature_w_per_m_k": {"100 K": 0.253, "150 K": 0.33, "200 K": 0.384, "250 K": 0.424, "300 K": 0.455, "400 K": 0.499, "500 K": 0.526, "600 K": 0.544}}, "dielectric_response": {"method": "Perturbation theory in r²SCAN+rVV10 by our DFT code, on a shifted 2×2×2 mesh, with the ions' part from the harmonic modes at Γ. One soft mode can dominate that part in a cell.", "known_error": "These weren't themselves checked against measurements. In 356 oxide cells both constants were a median 2% above those of a method in VASP, whose static constant erred by about 25% against measured oxides. That one was 1.6 to 1.8 times too high for five of nine films with much La or Zr, and only 0.4 to 0.6 of the four highest measured constants, those of Nb₂O₅, SrTa₂O₆, LaLuO₃ and a bismuth borate.", "electronic_dielectric_constant": 3.14, "static_dielectric_constant": 11.1, "mean_born_charges_e": {"Bi": 3.6, "O": -1.9, "Si": 3.31}}, "run_times": ["r²SCAN+rVV10 relaxation, perturbation theory with a field and Allen–Feldman sums in our DFT code (101 atoms): 579 s on 16 vCPUs (AMD EPYC)."]}